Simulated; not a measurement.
{"formula": "Pd2ZrAl", "space_group": "Fm-3m", "property": "the formation energy and the cohesive energy", "method": {"name": "the RPA on formation and cohesion, starting from the crystal as relaxed in r²SCAN", "program": "VASP 6.6.1", "as_run": ["VASP calculated the energy by the RPA, with exact exchange, on r²SCAN's orbitals, for the structure that r²SCAN relaxed, and moved no atom."], "by_quantity": ["formation energy: RPA; from hcp Zr", "cohesive energy: RPA"], "in_general": "Exact exchange plus correlation in the random-phase approximation (RPA), on r²SCAN's orbitals, for the relaxed crystal, its elements and most free atoms, without vibrations. It takes metals and magnets. In our tests it missed 41 measured formation enthalpies by 0.05 eV per atom on average, and r²SCAN by 0.07. Twelve light insulators' cohesive energies were 0.1 to 0.4 eV per atom below the measurements in Goldzak et al. (2022). VASP gives the exchange and correlation energies. In a second check, our DFT code repeats them for the crystal and most elements, but no free atom. Our own scripts combine and extrapolate runs with several cutoffs, k-meshes, boxes and frozen cores.", "caveats": ["The error is judged from the changes with the k-mesh and from tests against a second program. The cohesive energy's error also has an allowance for the free atoms, which is largest, and partly a guess, for an open d shell. Both errors leave out the RPA's own error.", "The RPA's orbitals, r²SCAN's and not PBEsol's, were chosen here partly because they matched measured energies and volumes slightly better, in tests that may have included this crystal."]}, "notes": ["VASP calculated the energy by the RPA, with exact exchange, on r²SCAN's orbitals, for the structure that r²SCAN relaxed, and moved no atom.", "The exact exchange has a correction for the frozen outer core of Al, from separate runs with and without those shells in the valence.", "The error is judged from the changes with the k-mesh and from tests against a second program. The cohesive energy's error also has an allowance for the free atoms, which is largest, and partly a guess, for an open d shell. Both errors leave out the RPA's own error. Between two forms of one formula the elements cancel, which usually leaves an error of 0.01 to 0.025 eV per atom. The calculations went as far as 125 k-points for Pd₂ZrAl, with reduced cutoffs on the finest mesh."], "structure": {"cell": {"a": 6.423}, "sites": [["Pd", "8c", 0.25, 0.25, 0.25], ["Zr", "4a", 0, 0, 0], ["Al", "4b", 0.5, 0.5, 0.5]], "relaxed_in": "r²SCAN", "starting_structure": "a calculated one from the Materials Project"}, "values": {"formation_energy_by_the_RPA_in_eV_per_atom": "-0.83 (from hcp Zr)", "cohesive_energy_by_the_RPA_in_eV_per_atom": 4.91}, "notes_on_the_results": {"notes": ["Formation energy by the RPA: −0.83 ± 0.03 eV per atom, from fcc Pd (space group Fm-3m), hcp Zr (space group P6_3/mmc) and fcc Al (space group Fm-3m), whose energies were found beforehand. Solid Pd, Zr and Al are as r²SCAN+rVV10 relaxed them.", "r²SCAN itself gives a formation energy of −0.828 eV per atom, from ω-Zr (space group P6/mmm, lower in r²SCAN than its usual form). From the RPA's forms of the elements, without the false moments that it gives metallic Pd, it would give about −0.84.", "Cohesive energy by the RPA: 4.91 ± 0.10 eV per atom, from free atoms, without zero-point motion. For comparison, it gives 3.57 for fcc Pd, 5.9 ± 0.3 for hcp Zr and 3.22 for fcc Al, in eV per atom.", "r²SCAN itself gives a cohesive energy of 5.20 eV per atom. On the same structure as the RPA, exact exchange alone gives 1.5 eV per atom."], "on_the_method": {"uncertainty_of_the_calculation": {"formation energy": "0.03 eV per atom", "cohesive energy": "0.1 eV per atom"}}}, "run_times": {"this_calculation": ["Choice of k-meshes: 1 s on 4 vCPUs (Intel Xeon).", "VASP, r²SCAN ground state (4 atoms, 18×18×18 k-mesh): 2.0 min on 16 vCPUs (Intel Xeon).", "VASP, RPA@r²SCAN total energy with its ground state (4 atoms, 3×3×3 k-mesh, 460 eV cutoff, all bands, 307 eV response cutoff): 8.3 min on 32 vCPUs (Intel Xeon).", "VASP, EXX@r²SCAN energy with its ground state, 2 runs (4 atoms, 3×3×3 k-mesh): 22 to 91 s each on 16 vCPUs (Intel Xeon).", "VASP, RPA@r²SCAN total energy at reduced cutoffs with its ground state, 2 runs (4 atoms, 380 eV cutoff, bands to 215 eV, 147 eV response cutoff): 98 s (3×3×3 k-mesh) and 4.8 min (4×4×4 k-mesh) on 16 vCPUs.", "VASP, RPA@r²SCAN total energy at reduced cutoffs with its ground state (4 atoms, 5×5×5 k-mesh, 380 eV cutoff, bands to 215 eV, 147 eV response cutoff): 6.9 min on 32 vCPUs (AMD EPYC).", "Together these used 11 vCPU-hours."]}}